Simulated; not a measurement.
{"formula": "CrMnAl2", "space_group": "P4mm", "property": "electric field gradients and quadrupole couplings", "method": {"name": "r²SCAN", "program": "dft", "known_error": "In our tests on 74 crystals, none a known magnet or with a U, 83 quadrupole couplings lay typically 10% from the measured ones, but small ones can be far off, and in four salts with nearly degenerate d orbitals Fe's Mössbauer splittings were mostly 1.6 to 3 times too large."}, "notes": ["The gradients are for atoms at rest. Vzz is the tensor's principal value of largest size. A coupling is the size of eQVzz/h, for the isotope's tabulated quadrupole moment Q (Stone, IAEA, INDC(NDS)-0833, 2021). A site's number counts its element's sites in the structure's order.", "The gradients are those of the magnetic state, whose order, uneven filling of the orbitals or slight distortion can give a site a gradient or an asymmetry that the structure's symmetry forbids. Where it makes a site's atoms differ, the largest is given. An NQR line leaves out the hyperfine field of that order, which would split it.", "The remaining notes are on the crystal's structure and ground state.", "r²SCAN puts the magnetic metals Cr, Fe and Co too low in energy beside many of their compounds, so one that has been made can seem unstable, most of all where that element is among its competing phases.", "r²SCAN can give a metal moments that are too large, or that the real one lacks, and can choose the wrong order."], "caution": "Some of these results are doubtful; see the notes after them.", "values": {"sites": {"Cr": {"Vzz_1e21_V_per_m2": -1.15, "asymmetry": 0.0, "isotope": "53Cr", "quadrupole_coupling_size_MHz": 4.17, "highest_NQR_line_MHz": 2.08}, "Mn": {"Vzz_1e21_V_per_m2": 0.34, "asymmetry": 0.0, "isotope": "55Mn", "quadrupole_coupling_size_MHz": 2.75, "highest_NQR_line_MHz": 0.824}, "Al1": {"Vzz_1e21_V_per_m2": -0.75, "asymmetry": 0.0, "Vzz_axis": "along c (towards a neighbouring Cr)", "isotope": "27Al", "quadrupole_coupling_size_MHz": 2.67, "highest_NQR_line_MHz": 0.802}, "Al2": {"Vzz_1e21_V_per_m2": -0.58, "asymmetry": 0.0, "Vzz_axis": "along c (towards a neighbouring Mn)", "isotope": "27Al", "quadrupole_coupling_size_MHz": 2.06, "highest_NQR_line_MHz": 0.619}}}, "structure": {"cell": {"a": 3.072, "c": 5.847}, "sites": [["Cr", "1a", 0, 0, 0], ["Mn", "1b", 0.5, 0.5, 0.2351], ["Al", "1a", 0, 0, 0.4792], ["Al", "1b", 0.5, 0.5, 0.7567]], "relaxed_in": "r²SCAN", "starting_structure": "a calculated one from the Alexandria database"}, "ground_state": {"method": "r²SCAN", "program": "dft", "energy_above_hull_meV_per_atom": 156, "magnetic_order": "ferrimagnetic"}, "notes_on_the_results": {"notes": ["By Löwdin's projections, Al1's p orbital along the axis of Vzz holds 0.87 electrons, and the two across it 0.77 each on average; Al2's p orbital along the axis of Vzz holds 0.86 electrons, and the two across it 0.74 each on average. These counts move charge from anions to cations, so they compare only between sites with like neighbours, and to about 0.03 electron. In our tests an imbalance of under 0.2 electron followed the gradient poorly.", "At Cr and Mn, a coarser mesh of k-points may change the gradient by up to a quarter, or by 0.04 × 10²¹ V/m² where it is small."]}, "run_times": {"this_property": ["r²SCAN single point with electric field gradients, 2 runs (4 atoms, spin-polarised): 38 s (7,056 k-points) and 92 s (17,576 k-points) on 16 vCPUs (AMD EPYC).", "r²SCAN single point (4 atoms, 3,600 k-points, spin-polarised): 1.7 min on 4 vCPUs (AMD EPYC).", "Together these used 41 vCPU-minutes."]}}